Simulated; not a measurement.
{"material": "amorphous SiO₂/largely crystalline HfO₂ with an oxide layer of 75% La and 25% Ba", "family": "dipole layers between amorphous silica and largely crystalline hafnia", "design": {"dopant": "La", "codopant": "Ba", "share": 25}, "added_cations_1e14_per_cm2": {"Ba": 1.81, "La": 5.44}, "method": "Learned potentials made this structure. NEP89 quenched the two films, and PET-MAD relaxed them, and then, with every mass set to 25 u, melted the middle of the stack at 5000 K, held it at 3200 K for 4.5 ps, cooled it to 1400 K in 9 ps and then to 100 K, and relaxed it. r²SCAN at 500 eV (PAW, Γ point, dipole correction) then relaxed it for up to 12 steps, towards 0.12 eV/Å. Atoms tagged 0 stayed where the potentials put them, and those tagged 2 moved as one body. The undoped stacks' and crystalline oxides' values were calculated beforehand in the DFT code, with the same PAW files. A threshold shift is the vacuum step of a blank, which is the same stack with a layer of HfO₂, less this stack's.", "check_against_measurements": "This method missed its check: for six elements, differences between mean shifts were 0.32 V off, where 0.25 was allowed and predicting no change gives 0.44. That supports a large change's direction, and not its size. The other quantities are unchecked. No measured shift was compared for Ba.", "limits": "There is no silicon channel, gate metal or fixed charge, and the layer was put at the interface by hand. The potentials have no explicit long-range electrostatics. PET-MAD's energies favour large dipoles more than r²SCAN's do, so it probably exaggerates differences between layers. The slab's free faces can set its gap. The melt's height is fixed by an assumed volume for each oxide, which the added thickness mostly repeats.", "note": "This is one small glass. Its step scatters from glass to glass by 0.6 to 1.2 V, depending on the layer, so only the mean of many is a prediction. A state's shares are as the DFT code divides it among the atoms, and another division would give other shares.", "zero_of_the_shifts": "The blank only adds HfO₂ to HfO₂, which should shift nothing, yet its vacuum step lies 0.26 ± 0.05 V from that of the stack with no layer, for an unknown cause. So the zero of these shifts is unsure by about that much, and those from the blank were mostly more negative than the measured ones.", "threshold_shift_of_all_cells_V": {"mean": -0.888, "standard_error": 0.074, "cells": 128, "mean_from_the_stack_with_no_layer": -0.624}, "r2SCAN": {"vacuum_step_hafnia_less_silica_eV": -1.049, "slab_gap_eV": 4.239, "highest_filled_state_shares": {"Si": 0.02, "O": 0.95, "Hf": 0.01, "La": 0.02, "Ba": 0.01}, "lowest_empty_state_shares": {"Si": 0.0, "O": 0.4, "Hf": 0.56, "La": 0.03, "Ba": 0.0}, "threshold_shift_V": -0.347, "largest_force_left_eV_per_angstrom": 0.206, "dopants": {"Ba": {"effective_coordination_number": 6.4, "oxygen_bond_angstrom": 2.765, "share_of_its_oxygens_on_Si": 0.43, "share_of_its_oxygens_on_Hf": 0.64}, "La": {"effective_coordination_number": 5.48, "oxygen_bond_angstrom": 2.439, "share_of_its_oxygens_on_Si": 0.48, "share_of_its_oxygens_on_Hf": 0.56}}, "Si_O_Si_bridges": 42, "oxygens_on_one_Si": 12, "O_O_bonds": 0}, "structure_from_the_learned_potentials": {"cell_angstrom": [10.5, 10.5, 29.0], "elements": "Si O O Si O O O O O O O O O O Si O O O O Si O Si O Si O O O Si O O Si O Si Si O O O O O Si O O Si Si Si Si Si O O O O O O Si Si O O O Si Si Si Si O O O O O O Si Si O O O O Hf O O Hf Hf O O Hf O O O O O Hf Hf O O Hf Hf O O Hf O O O O O Hf O O O Hf Hf Hf O O Hf O O O Hf O O O O O O O O Hf O Hf Hf Hf Hf O O O O O O O O Hf Hf Hf Hf O O O O O O La O Ba O La O O O La La Ba O La O La O", "tags": "1001111100110100100000001010110110011001000101000001100100111100111110012212212222211111122211212111212122211212122211221122112121112212122211111111111111111111111", "positions_angstrom": [[5.897, 4.403, 9.324], [6.033, 1.217, 6.123], [3.886, 8.082, 8.439], [3.275, 3.138, 10.855], [9.938, 9.784, 12.901], [0.904, 6.363, 11.745], [10.382, 9.94, 10.199], [6.699, 3.227, 8.53], [4.447, 2.524, 7.85], [1.002, 2.716, 5.086], [3.382, 2.49, 12.347], [3.159, 0.14, 13.664], [8.086, 0.843, 7.809], [1.78, 7.709, 9.702], [3.244, 1.565, 8.38], [6.092, 9.52, 7.655], [2.213, 4.327, 10.788], [9.304, 9.105, 7.858], [6.905, 5.936, 5.852], [1.547, 9.244, 5.69], [5.449, 5.414, 8.102], [9.769, 4.477, 8.319], [0.288, 3.91, 7.219], [2.596, 6.413, 5.813], [6.876, 10.461, 12.282], [10.462, 9.365, 5.411], [9.381, 7.447, 10.039], [6.982, 0.121, 6.826], [4.056, 7.501, 14.545], [4.741, 3.703, 10.362], [2.14, 1.703, 5.701], [6.781, 5.123, 10.451], [4.555, 6.807, 13.119], [4.805, 9.402, 8.626], [7.857, 9.764, 5.757], [9.14, 3.058, 8.906], [3.421, 7.01, 11.902], [8.753, 5.523, 7.629], [1.642, 5.239, 5.215], [2.307, 1.406, 13.129], [5.622, 3.816, 5.951], [9.032, 7.354, 5.794], [8.516, 5.862, 6.065], [9.314, 4.076, 13.312], [4.952, 2.414, 6.299], [0.497, 10.038, 11.707], [9.152, 8.893, 6.223], [4.192, 6.049, 5.794], [2.104, 0.169, 5.149], [2.278, 7.878, 5.108], [9.487, 4.816, 5.204], [2.829, 1.956, 9.856], [1.288, 0.931, 11.912], [5.515, 5.344, 6.466], [2.284, 7.912, 8.191], [5.359, 9.819, 10.126], [2.138, 6.531, 7.368], [2.01, 1.713, 7.337], [9.302, 8.924, 9.477], [2.001, 7.47, 11.299], [0.731, 4.907, 11.056], [7.838, 2.12, 8.843], [3.814, 0.082, 8.217], [1.738, 9.137, 7.294], [0.004, 5.053, 9.626], [1.612, 8.862, 12.006], [4.974, 5.26, 13.312], [1.431, 2.004, 14.317], [6.805, 10.413, 10.702], [0.465, 4.179, 5.629], [3.65, 2.209, 5.352], [8.489, 2.69, 13.122], [7.223, 10.201, 23.847], [1.975, 3.19, 23.864], [7.66, 8.27, 19.758], [1.975, 10.194, 23.852], [4.418, 6.687, 23.913], [8.282, 8.414, 16.428], [5.847, 3.19, 22.373], [9.662, 3.194, 23.91], [7.222, 3.197, 23.841], [0.602, 10.195, 22.381], [9.664, 6.697, 23.904], [6.776, 8.564, 17.907], [6.15, 10.108, 20.138], [5.128, 0.052, 16.43], [6.014, 6.871, 20.258], [6.773, 5.042, 19.692], [0.5, 6.95, 17.829], [1.975, 6.697, 23.863], [4.418, 3.184, 23.908], [0.604, 3.196, 22.39], [9.86, 4.74, 19.755], [8.474, 6.278, 19.999], [9.988, 4.944, 22.095], [5.01, 9.932, 18.335], [2.011, 8.442, 21.901], [3.688, 0.959, 19.026], [7.472, 3.344, 15.986], [5.867, 3.14, 20.281], [7.259, 8.444, 21.896], [5.953, 2.015, 16.138], [9.986, 8.446, 22.089], [4.421, 3.09, 16.713], [2.014, 4.947, 21.908], [8.517, 8.445, 23.478], [3.267, 1.437, 23.486], [7.472, 1.511, 19.812], [5.986, 1.696, 14.21], [7.261, 4.952, 21.892], [4.516, 2.919, 18.728], [4.418, 10.187, 23.911], [7.203, 5.386, 17.812], [9.664, 10.195, 23.904], [8.514, 1.445, 23.475], [7.258, 1.445, 21.889], [2.746, 3.458, 19.277], [9.857, 4.334, 14.823], [9.986, 1.448, 22.091], [4.731, 1.438, 22.089], [7.292, 6.702, 15.681], [9.856, 7.06, 16.127], [4.736, 4.941, 22.098], [3.267, 8.437, 23.486], [8.3, 3.409, 19.656], [10.404, 10.118, 18.313], [8.514, 4.944, 23.478], [8.462, 5.112, 16.231], [5.848, 10.19, 22.378], [0.719, 6.349, 19.907], [1.252, 8.781, 17.62], [4.876, 4.992, 18.736], [2.011, 1.449, 21.901], [4.735, 8.438, 22.095], [0.807, 10.384, 20.191], [7.224, 6.696, 23.857], [2.267, 6.065, 17.55], [0.605, 6.695, 22.386], [5.853, 6.691, 22.383], [3.27, 4.938, 23.491], [1.807, 1.621, 19.728], [7.421, 9.466, 14.988], [0.475, 3.154, 20.333], [8.642, 10.488, 19.422], [5.808, 7.724, 12.614], [7.824, 9.337, 10.07], [7.26, 1.422, 10.209], [3.124, 6.135, 19.728], [9.574, 10.069, 16.378], [1.52, 3.449, 16.341], [10.459, 4.035, 12.151], [6.256, 3.518, 12.65], [0.833, 1.403, 17.998], [8.164, 5.193, 12.99], [4.175, 8.16, 18.276], [5.173, 6.588, 16.81], [5.318, 9.784, 13.942], [1.587, 8.93, 14.944], [6.291, 1.589, 18.198], [8.734, 0.684, 14.2], [9.999, 4.941, 17.755], [7.756, 6.961, 11.54], [9.296, 8.22, 18.467]]}, "structure_after_r2SCAN": {"cell_angstrom": [10.5, 10.5, 29.0], "elements": "Si O O Si O O O O O O O O O O Si O O O O Si O Si O Si O O O Si O O Si O Si Si O O O O O Si O O Si Si Si Si Si O O O O O O Si Si O O O Si Si Si Si O O O O O O Si Si O O O O Hf O O Hf Hf O O Hf O O O O O Hf Hf O O Hf Hf O O Hf O O O O O Hf O O O Hf Hf Hf O O Hf O O O Hf O O O O O O O O Hf O Hf Hf Hf Hf O O O O O O O O Hf Hf Hf Hf O O O O O O La O Ba O La O O O La La Ba O La O La O", "tags": "1001111100110100100000001010110110011001000101000001100100111100111110012212212222211111122211212111212122211212122211221122112121112212122211111111111111111111111", "positions_angstrom": [[5.894, 4.461, 9.373], [6.033, 1.217, 6.123], [3.886, 8.082, 8.439], [3.186, 3.268, 10.794], [9.918, 9.754, 12.757], [0.844, 6.447, 11.747], [10.338, 9.978, 10.084], [6.699, 3.26, 8.62], [4.447, 2.524, 7.85], [1.002, 2.716, 5.086], [3.055, 2.754, 12.332], [3.025, 0.341, 13.424], [8.086, 0.843, 7.809], [1.687, 7.706, 9.646], [3.244, 1.565, 8.38], [6.092, 9.52, 7.655], [2.152, 4.471, 10.596], [9.304, 9.105, 7.858], [6.905, 5.936, 5.852], [1.547, 9.244, 5.69], [5.449, 5.414, 8.102], [9.769, 4.477, 8.319], [0.288, 3.91, 7.219], [2.596, 6.413, 5.813], [7.014, 10.315, 12.21], [10.462, 9.365, 5.411], [9.389, 7.47, 10.079], [6.982, 0.121, 6.826], [3.809, 7.846, 14.286], [4.688, 3.811, 10.39], [2.14, 1.703, 5.701], [6.743, 5.227, 10.506], [4.381, 6.967, 13.016], [4.805, 9.402, 8.626], [7.857, 9.764, 5.757], [9.151, 3.054, 8.902], [3.357, 6.989, 11.729], [8.753, 5.523, 7.629], [1.642, 5.239, 5.215], [2.062, 1.539, 12.97], [5.622, 3.816, 5.951], [9.032, 7.354, 5.794], [8.516, 5.862, 6.065], [9.228, 4.108, 13.189], [4.952, 2.414, 6.299], [0.463, 10.078, 11.573], [9.152, 8.893, 6.223], [4.192, 6.049, 5.794], [2.104, 0.169, 5.149], [2.278, 7.878, 5.108], [9.487, 4.816, 5.204], [2.855, 2.004, 9.852], [1.123, 1.039, 11.703], [5.515, 5.344, 6.466], [2.284, 7.912, 8.191], [5.34, 9.84, 10.132], [2.138, 6.531, 7.368], [2.01, 1.713, 7.337], [9.285, 8.911, 9.445], [1.931, 7.528, 11.233], [0.689, 5.013, 11.006], [7.84, 2.128, 8.851], [3.814, 0.082, 8.217], [1.738, 9.137, 7.294], [-0.075, 5.133, 9.609], [1.649, 8.974, 11.862], [4.707, 5.511, 13.619], [1.029, 1.873, 14.153], [6.827, 10.383, 10.641], [0.465, 4.179, 5.629], [3.65, 2.209, 5.352], [8.327, 2.837, 12.785], [6.927, 10.397, 23.38], [1.68, 3.386, 23.397], [7.344, 8.449, 19.326], [1.68, 10.39, 23.385], [4.123, 6.883, 23.446], [7.984, 8.661, 16.088], [5.552, 3.386, 21.906], [9.367, 3.39, 23.443], [6.927, 3.393, 23.373], [0.307, 10.391, 21.914], [9.369, 6.893, 23.437], [6.466, 8.823, 17.524], [5.84, 10.334, 19.698], [4.67, 0.24, 16.034], [5.704, 7.056, 19.789], [6.48, 5.222, 19.19], [0.175, 7.069, 17.388], [1.679, 6.893, 23.396], [4.123, 3.381, 23.441], [0.309, 3.392, 21.922], [9.562, 4.908, 19.308], [8.154, 6.456, 19.51], [9.692, 5.141, 21.628], [4.69, 10.056, 17.899], [1.716, 8.638, 21.434], [3.423, 1.133, 18.626], [6.859, 3.757, 15.223], [5.565, 3.315, 19.809], [6.964, 8.64, 21.429], [5.636, 2.145, 15.686], [9.69, 8.642, 21.622], [4.105, 3.213, 16.251], [1.719, 5.143, 21.441], [8.222, 8.641, 23.011], [2.971, 1.633, 23.019], [7.171, 1.689, 19.356], [5.615, 1.818, 13.751], [6.965, 5.148, 21.424], [4.216, 3.084, 18.265], [4.122, 10.383, 23.444], [6.936, 5.522, 17.281], [9.368, 10.391, 23.436], [8.218, 1.641, 23.008], [6.962, 1.642, 21.422], [2.426, 3.604, 18.716], [9.657, 4.144, 14.745], [9.691, 1.644, 21.624], [4.436, 1.634, 21.622], [6.967, 7.068, 15.241], [9.51, 7.184, 15.686], [4.441, 5.137, 21.631], [2.971, 8.633, 23.019], [7.996, 3.59, 19.212], [10.144, 10.257, 17.958], [8.219, 5.141, 23.011], [8.177, 5.394, 15.68], [5.553, 10.387, 21.911], [0.42, 6.526, 19.445], [0.998, 8.882, 17.407], [4.578, 5.165, 18.261], [1.715, 1.646, 21.434], [4.439, 8.635, 21.628], [0.538, 10.558, 19.785], [6.929, 6.892, 23.39], [1.959, 6.243, 17.053], [0.31, 6.892, 21.919], [5.558, 6.887, 21.916], [2.974, 5.134, 23.024], [1.541, 1.8, 19.288], [7.121, 10.057, 14.962], [0.193, 3.332, 19.865], [8.358, 10.674, 18.995], [5.692, 7.742, 12.465], [7.771, 9.284, 9.943], [7.275, 1.382, 10.186], [2.876, 6.509, 19.212], [9.488, 10.15, 15.967], [1.318, 3.62, 16.051], [10.443, 4.13, 12.114], [6.11, 3.807, 12.764], [0.566, 1.52, 17.578], [8.188, 5.388, 13.174], [3.867, 8.288, 17.807], [4.852, 6.55, 16.219], [5.142, 9.936, 13.652], [1.492, 9.29, 14.85], [6.063, 1.809, 17.69], [8.754, 0.824, 13.911], [9.676, 5.121, 17.329], [7.759, 7.111, 11.587], [8.968, 8.388, 18.015]]}, "run_times": ["melt and quench of 2 cells with the learned potential PET-MAD, 64 runs (163 atoms): 2,052 to 6,384 s each on 4 vCPUs (AMD EPYC, Intel Xeon).", "r²SCAN relaxation, 128 runs (163 atoms): 150 to 1,364 s each on 16 vCPUs (AMD EPYC, Intel Xeon).", "HSE06 single point, 4 runs (163 atoms): 572 to 714 s each on 16 vCPUs (AMD EPYC)."]}